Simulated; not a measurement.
{"formula": "C20H14F4N4O2", "space_group": "P-1", "property": "effective masses", "method": {"name": "r²SCAN+rVV10 without spin–orbit coupling or phonons, as the bare bands' conductivity masses, averaged over each edge's carriers at 300 K", "program": "The DFT code and BoltzTraP2 26.3.1"}, "notes": ["A carrier's mass is the harmonic mean over directions.", "The distance to the next band is the least at one k-point, among the states within 0.1 eV of the edge.", "Values are capped at 50 mₑ. A heavier mass is only rough, and the interpolation's noise can make it far too light.", "Coordinates of k are in the reciprocal axes of the conventional cell.", "The remaining notes are on the crystal's structure and ground state.", "In a crystal of molecules, the gap in r²SCAN+rVV10 was typically 35 to 45% narrower than by G₀W₀ in our tests."], "caution": "Some of these results are doubtful; see the notes after them.", "structure": {"cell": {"a": 5.337, "b": 7.053, "c": 10.959, "alpha": 88.44, "beta": 85.87, "gamma": 78.34}, "sites": [["C", "2i", 0.0193, 0.1755, 0.4353], ["C", "2i", 0.0563, 0.7369, 0.9672], ["C", "2i", 0.0451, 0.3541, 0.3601], ["C", "2i", 0.0806, 0.1739, 0.7946], ["C", "2i", 0.1258, 0.6882, 0.8351], ["C", "2i", 0.1716, 0.7387, 0.1732], ["C", "2i", 0.1988, 0.8424, 0.4921], ["C", "2i", 0.216, 0.0131, 0.4297], ["C", "2i", 0.2433, 0.6976, 0.0511], ["C", "2i", 0.2523, 0.1336, 0.8861], ["H", "2i", 0.1257, 0.5333, 0.622], ["H", "2i", 0.1455, 0.1359, 0.701], ["H", "2i", 0.2143, 0.4059, 0.3843], ["H", "2i", 0.2559, 0.2843, 0.1889], ["H", "2i", 0.3128, 0.7022, 0.241], ["H", "2i", 0.4395, 0.6385, 0.0204], ["H", "2i", 0.4488, 0.0589, 0.8659], ["O", "2i", 0.3502, 0.6514, 0.792], ["N", "2i", 0.0767, 0.313, 0.2309], ["N", "2i", 0.1884, 0.1812, 0.0027], ["F", "2i", 0.3998, 0.6936, 0.4809], ["F", "2i", 0.4312, 1.0211, 0.3604]], "relaxed_in": "r²SCAN+rVV10", "starting_structure": "a measured one from the Crystallography Open Database"}, "values": {"electron_mass_mₑ": 6.1, "electron_masses_by_direction_mₑ": {"at 8° from the normal to the ac plane": 3.1, "at 8° from a": 6.5, "normal to the ab plane": "over 50"}, "electron_density_of_states_mass_mₑ": 5.6, "effective_density_of_conduction_states_at_300_K_per_cm3": 3.3e+20, "conduction_bottom_at": "zone-boundary point k = (0, 0, 0.5)", "distance_to_the_next_conduction_band_eV": 0.26, "hole_mass_mₑ": 13, "hole_masses_by_direction_mₑ": {"at 17° from [1−10]": 6.8, "at 15° from [11−1]": 20, "at 14° from [111]": 37}, "hole_density_of_states_mass_mₑ": 13, "effective_density_of_valence_states_at_300_K_per_cm3": 1.2e+21, "valence_top_at": "near k = (0.28, 0.53, 0.26)", "distance_to_the_next_valence_band_eV": 0.01}, "ground_state": {"method": "r²SCAN+rVV10", "program": "dft", "energy_above_hull_meV_per_atom": 302, "magnetic_order": "none"}, "notes_on_the_results": {"notes": ["Electrons, whose edge lies at the zone-boundary point k = (0, 0, 0.5): 3.06 mₑ at 8° from the normal to the ac plane, 6.50 at 8° from a and 120 normal to the ab plane, with a harmonic mean of 6.14. Their density-of-states mass, with all bands and valleys, is 5.60 mₑ. At the edge's own wavevector, the next band lies 0.53 eV higher. Among the states within 0.1 eV of the edge, that vertical distance falls to about 0.26 eV.", "HSE06 puts the valence top at zone-boundary point k = (0.5, 0.5, 0), so the holes' masses may differ from these."], "on_the_method": {"known_error": "We have no test on crystals of molecules or on bands as narrow as its electrons' and holes', whose masses depend strongly on the functional, and whose real carriers often hop as small polarons."}}, "run_times": {"this_property": ["r²SCAN+rVV10 single point with band energies, 6 runs (44 atoms, 30 k-points): from 7 s (bands at 7 k-points) to 26 s (bands at 320 k-points) on 16 vCPUs, summing to 1.8 min.", "BoltzTraP2, band interpolation and Boltzmann transport (44 atoms, 8 bands, 345 irreducible k-points): 4 s on 4 vCPUs (AMD EPYC).", "Together these used 28 vCPU-minutes."]}}